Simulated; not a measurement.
{"formula": "SrCoWO6", "space_group": "C2", "property": "Bader charges", "method": {"name": "r²SCAN+U (U = 2.3 eV on Co and 3 eV on W), with Bader's analysis of the density", "program": "our DFT code", "known_error": "In our tests on over 100 crystals, our DFT code's and VASP's mean charges of an element differed by 0.01 e in the median, and by about 0.3 e at most, in perchlorates, where our DFT code's match a calculation with all the electrons."}, "notes": ["A Bader charge is not an oxidation state: in a salt it's usually smaller, and in an alloy it also counts how the atoms share the space.", "Our own script averages the atoms' charges, and gives any maximum of the density on a bond between two like atoms of a non-metal or metalloid to those atoms.", "The values leave out spin–orbit coupling.", "The remaining notes are on the crystal's structure and ground state.", "The crystal's structure is within 0.1 Å of space group P312.", "In our tests on oxides, the gap in r²SCAN with a U missed measured ones by 0.5 eV on average, and was about as often too wide as too narrow.", "r²SCAN+U can choose the wrong magnetic order, or give one to a crystal that really has none.", "With a U, an order of the d orbitals can distort a crystal far more than it really does."], "caution": "The crystal's structure or ground state is in some doubt; see the notes after the results.", "values": {"mean_charges_e": {"Sr": 1.72, "Co": 1.7, "W": 3.2, "O": -1.1}, "mean_basin_volumes_Å3": {"Sr": 17.5, "Co": 6.7, "W": 8.6, "O": 14.3}}, "structure": {"cell": {"a": 5.07, "b": 8.701, "c": 5.371, "beta": 90.54}, "sites": [["Sr", "2a", 0, 0, 0], ["Co", "2b", 0, 0.6697, 0.5], ["W", "2b", 0, 0.3324, 0.5], ["O", "4c", 0.114, 0.5036, 0.6977], ["O", "4c", 0.1871, 0.8057, 0.6977], ["O", "4c", 0.1957, 0.1925, 0.7009]], "relaxed_in": "r²SCAN+U (U = 2.3 eV on Co and 3 eV on W)", "starting_structure": "a calculated one from the Alexandria database"}, "ground_state": {"method": "r²SCAN+U", "program": "our DFT code", "energy_above_hull_meV_per_atom": 130, "magnetic_order": "antiferromagnetic"}, "notes_on_the_results": {"notes": ["The remaining notes are on the crystal's structure and ground state.", "The crystal's relaxation began in space group P312 with 9 atoms in the primitive cell, and didn't keep that symmetry."]}, "run_times": {"this_property": ["Our DFT code, r²SCAN+U single point with Bader charges (18 atoms, 180 k-points, spin-polarised): 59 s on 16 vCPUs (AMD EPYC)."]}}